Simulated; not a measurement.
{"formula": "BaMoO4", "space_group": "I4_1/a", "property": "electronic permittivity and Born charges", "method": {"name": "HSE06 perturbation theory, with the ions held, on the structure from r²SCAN", "program": "dft", "known_error": "In our tests of HSE06 on 19 crystals without moments, the electronic permittivity was typically 2% from the measured one, and at worst 35% too low."}, "notes": ["The indices and the reflectance, at normal incidence, hold well below the gap and above the vibrations, and the polarisability is by Clausius and Mossotti's relation. A single permittivity is a mean over directions, and the single index and the reflectance follow from the mean electronic permittivity. The principal indices are listed lowest first, and the birefringence is their spread.", "Tensors have x along a and y in the plane of a and b, and a Born tensor is that of the atom at its site's listed position, with a row for each direction of the field.", "The structure's stability wasn't tested in HSE06.", "The remaining notes are on the crystal's structure and ground state.", "In a wide-gap oxide of Ti, V, Nb, Ta, Mo or W, the gap in r²SCAN is typically 0 to 15% below the measured edge of absorption, by our tests."], "caution": "The crystal's structure or ground state is in some doubt; see the notes after the results.", "values": {"electronic_permittivity": 3.25, "refractive_index": 1.8, "principal_refractive_indices": [1.799, 1.806, 1.806], "birefringence": 0.007, "reflectance_below_the_gap": 0.082, "electronic_polarisability_Å3_per_formula_unit": 10.3, "electronic_permittivity_tensor": [[3.26, 0, 0], [0, 3.26, 0], [0, 0, 3.24]], "born_charges_e": [{"site": "Ba", "mean": 3.04, "tensor": [[3.07, -0.1, 0], [0.1, 3.07, 0], [0, 0, 2.98]]}, {"site": "Mo", "mean": 4.2, "tensor": [[4.17, 0.13, 0], [-0.13, 4.17, 0], [0, 0, 4.26]]}, {"site": "O", "mean": -1.81, "tensor": [[-1.37, 0.76, -0.45], [0.77, -2.25, 0.97], [-0.4, 1.0, -1.81]]}]}, "structure": {"origin_choice": 2, "cell": {"a": 5.615, "c": 12.761}, "sites": [["Ba", "4a", 0, 0.25, 0.125], ["Mo", "4b", 0, 0.25, 0.625], ["O", "16f", 0.1209, 0.0177, 0.7025]], "relaxed_in": "r²SCAN", "starting_structure": "a measured one from the Crystallography Open Database"}, "ground_state": {"method": "r²SCAN", "program": "dft", "energy_above_hull_meV_per_atom": 0, "magnetic_order": "none"}, "notes_on_the_results": {"notes": ["The remaining notes are on the crystal's structure and ground state.", "Learned potentials relaxed some other structures of this formula and put them higher, and DFT didn't calculate them, so one may still be lower."]}, "run_times": {"this_property": ["HSE06 single point (12 atoms, 16 k-points): 13 s on 16 vCPUs (AMD EPYC).", "HSE06 DFPT permittivity and Born charges with their ground state (12 atoms, 16 k-points): 94 s on 16 vCPUs (AMD EPYC).", "Together these used 29 vCPU-minutes."]}}